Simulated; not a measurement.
{"formula": "YIrF6", "space_group": "R-3", "property": "point defect", "of": {"defect": "O on F's site"}, "method": {"name": "HSE06 supercell at one k-point, with the atoms held where r²SCAN left them after a search in PBEsol, and corrected for its size", "program": "VASP 6.6.1, with our DFT code for the band gap and the permittivities, and pydefect 0.10.1 for the correction"}, "notes": ["Charges from +1 to −1 were calculated, in a supercell of 48 atoms whose images lie 9.5 Å apart. There, at one mean-value k-point, away from Γ, VASP relaxed ten defect structures with PBEsol, and then, with r²SCAN, the best at each charge that the defect held. A relaxation stops, often at its first step in the second functional, once it is predicted to gain under 4 meV more in the first or 8 meV in the second, and that gain is counted. One that runs out of steps may have up to 50 meV left. The size correction (after Kumagai and Oba) uses a static permittivity of 5.2 to 5.7 by axis.", "This method has missed carriers that trap themselves on low-spin Co in its oxides, so it may miss one on Ir here, and a level near a band edge may in truth be deeper.", "Each charge's spin was chosen at a k-point that splits degenerate levels, and in PBEsol unless another came close there, so a higher one may be the true one. Only the nearest neighbours are listed, so longer bonds may be left out.", "The remaining notes are on the crystal's structure and ground state.", "In our tests on compounds of Rh, Ir, Pd, Pt or Au with oxygen or a halogen, the gap in r²SCAN was typically 30 to 50% narrower than HSE06's, which may itself be too wide.", "With spin–orbit coupling a gap in r²SCAN is usually too narrow, so it needn't be nearer the real one than the gap without."], "caution": "Some of these results are doubtful; see the notes after them.", "structure": {"cell": {"a": 5.279, "c": 14.838}, "sites": [["Y", "3a", 0, 0, 0], ["Ir", "3b", 0, 0, 0.5], ["F", "18f", 0.0193, 0.3719, 0.2474]], "relaxed_in": "r²SCAN", "starting_structure": "a calculated one from the Alexandria database"}, "values": {"host_band_gap_eV": 4.5, "stable_charges": [1, 0, -1], "transition_levels": [{"charges": "+1/0", "above_valence_band_eV": 0.33, "below_conduction_band_eV": 4.16}, {"charges": "0/-1", "above_valence_band_eV": 2.23, "below_conduction_band_eV": 2.27}]}, "ground_state": {"method": "r²SCAN", "program": "our DFT code", "energy_above_hull_meV_per_atom": 73, "magnetic_order": "none"}, "notes_on_the_results": {"notes": ["VASP then ran HSE06 on three of the defect's structures and on the perfect cell, with the atoms held. Those are the states that were stable in r²SCAN or might become so, and the hybrid hasn't tested any other charge. The valence-band top is the perfect cell's highest level, moved by r²SCAN's step from its k-point to the true top, and the gap of 4.5 eV is HSE06's by our DFT code. These values leave out spin–orbit coupling, which narrows the ground state's gap by 0.36 eV.", "As the Fermi level rises through the gap, the defect's charge goes from +1 to 0, then −1. (+1/0) lies 0.33 eV above the valence-band top and 4.16 eV below the conduction-band bottom. (0/−1) lies 2.23 eV above the valence-band top and 2.27 eV below the conduction-band bottom.", "Counting from the valence-band top, the study from r²SCAN's energies, in the same gap, has (+1/0) at 0.88 eV; (0/−1) at 2.28 eV. Not all of that study's levels are settled.", "At a charge of −1, it has 1 Ir at 1.96 Å and 1 Y at 2.02 Å, where F had 1 Ir at 2.01 Å and 1 Y at 2.18 Å. At a charge of 0, with one unpaired electron and 95% of the atoms' spin on one Ir and one O, it has 1 Ir at 1.85 Å and 1 Y at 2.17 Å, where F had 1 Ir at 2.01 Å and 1 Y at 2.18 Å. At a charge of +1, with two unpaired electrons and 91% of the atoms' spin on one Ir and one O, it has 1 Ir at 1.79 Å and 1 Y at 2.26 Å, where F had 1 Ir at 2.01 Å and 1 Y at 2.18 Å.", "At a charge of +1, HSE06 leaves a force of 1.8 eV/Å, net of any in the perfect cell, on an atom, so that state might gain up to some tenths of an eV by relaxing.", "In the study in r²SCAN, the last hole at a charge of +1 is bound hardly more deeply, if at all, than one that traps itself in the perfect crystal, which gains 1.12 eV with its self-interaction avoided. So it may belong or pass to the host, and that charge may not be stable. In such a compound of Ir, HSE06's gap may be too wide as well as too narrow, and the levels' depths err with it."], "on_the_method": {"known_error": "Only two deep acceptors' levels were checked, which were 0.06 and 0.13 eV deeper than measured."}}, "run_times": {"this_property": ["Our DFT code, r²SCAN single point (8 atoms, 98 k-points): 5 s on 4 vCPUs (AMD EPYC).", "Our DFT code, HSE06 single point with band energies (8 atoms, 98 k-points, bands at 3 k-points): 31 s on 16 vCPUs (AMD EPYC).", "Our DFT code, r²SCAN single point with band energies (8 atoms, 196 k-points, bands at 4 k-points): 7 s on 4 vCPUs (AMD EPYC).", "Our DFT code, r²SCAN DFPT Γ-point phonons, permittivity and Born charges with their ground state (8 atoms, 5×5×5 k-mesh, further k-points of its own for the field's response): 17 s on 16 vCPUs (AMD EPYC).", "pydefect, finite-size charge corrections, 11 runs: 2 to 4 s each on 4 vCPUs (AMD EPYC), summing to 27 s.", "Its runs, timed or not, include those on the perfect crystal, and the semilocal search for the defect's structures."]}}